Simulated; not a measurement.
{"formula": "Co5ZnGa4", "space_group": "P4/mmm", "property": "Bader charges", "method": {"name": "r²SCAN, with Bader's analysis of the density", "program": "our DFT code", "known_error": "In our tests on over 100 crystals, our DFT code's and VASP's mean charges of an element differed by 0.01 e in the median, and by about 0.3 e at most, in perchlorates, where our DFT code's match a calculation with all the electrons."}, "notes": ["Sites are numbered by element in the order of the structure's list, and are given only where an element's atoms differ by 0.05 e or more.", "A Bader charge is not an oxidation state: in a salt it's usually smaller, and in an alloy it also counts how the atoms share the space.", "Our own script averages the atoms' charges, and gives any maximum of the density on a bond between two like atoms of a non-metal or metalloid to those atoms.", "Electrons between the atoms, as in an electride, count as an atom's unless the density has a maximum there.", "The remaining notes are on the crystal's structure and ground state.", "r²SCAN puts the magnetic metals Cr, Fe and Co too low in energy beside many of their compounds, so one that has been made can seem unstable, most of all where that element is among its competing phases.", "r²SCAN can give a metal moments that are too large, or that the real one lacks, and can choose the wrong order."], "caution": "The crystal's structure or ground state is in some doubt; see the notes after the results.", "structure": {"cell": {"a": 2.882, "c": 14.089}, "sites": [["Co", "1a", 0, 0, 0], ["Co", "2g", 0, 0, 0.1991], ["Co", "2g", 0, 0, 0.3973], ["Zn", "1d", 0.5, 0.5, 0.5], ["Ga", "2h", 0.5, 0.5, 0.1003], ["Ga", "2h", 0.5, 0.5, 0.3019]], "relaxed_in": "r²SCAN", "starting_structure": "a calculated one from the Alexandria database"}, "values": {"mean_charges_e": {"Co": -0.29, "Zn": 0.18, "Ga": 0.31}, "charges_of_unlike_sites_e": {"Co1": -0.32, "Co2": -0.32, "Co3": -0.24}, "mean_basin_volumes_Å3": {"Co": 12.0, "Zn": 11.3, "Ga": 11.4}}, "ground_state": {"method": "r²SCAN", "program": "our DFT code", "energy_above_hull_meV_per_atom": 19, "magnetic_order": "antiferromagnetic"}, "notes_on_the_results": {"notes": ["The remaining notes are on the crystal's structure and ground state.", "In its magnetic order, a distortion strains the crystal by up to 2.2%, which is averaged out in the structure that is given."]}, "run_times": {"this_property": ["Our DFT code, r²SCAN single point with Bader charges (20 atoms, 392 k-points, spin-polarised): 2.2 min on 16 vCPUs (AMD EPYC)."]}}